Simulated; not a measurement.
{"formula": "TiBr2", "space_group": "P2/c", "property": "relaxed structure and ground state", "method": {"name": "PBE", "program": "dft", "in_general": "The crystal is relaxed with density functional theory in a plane-wave PAW code, using PBE, a GGA functional, with spin. DFT starts from a learned potential's guess (PET-MAD or PET-OMat) where that lies near the starting structure, and from the starting structure too where the guess goes far. A few collinear magnetic orders are tried wherever a moment survives, and the relaxation keeps the starting symmetry unless such an order lowers it. All this is at 0 K, for perfectly ordered crystals, without zero-point energy, spin–orbit coupling, a Hubbard U or long-range dispersion forces.", "caveats": ["The ground state's runs didn't search the filling of the open d or f shell, so a state of lower energy, perhaps with a gap, may have been missed."]}, "caution": "Some of these results are doubtful; see the notes after them.", "structure": {"cell": {"a": 7.505, "b": 3.677, "c": 6.353, "beta": 91.67}, "sites": [["Ti", "2e", 0, 0.2176, 0.25], ["Br", "4g", 0.2156, 0.2718, 0.5863]], "relaxed_in": "PBE", "starting_structure": "a calculated one from the Materials Project", "before_relaxation": {"space_group": "P-3m1", "cell": {"a": 3.881, "c": 6.424}, "sites": [["Ti", "1a", 0, 0, 0], ["Br", "2d", "1/3", "2/3", 0.2349]]}}, "values": {"volume_Å3_per_atom": 29.21, "density_g_per_cm3": 3.94, "formation_energy_eV_per_atom": -1.088, "band_gap_eV": 0.06, "least_direct_gap_eV": 0.09, "magnetic_order": "antiferromagnetic", "net_spin_moment_μB_per_formula_unit": 0.0, "largest_atomic_spin_moment_μB": 1.35}, "notes_on_the_results": {"notes": ["Relaxed TiBr₂: space group P2/c, 6 atoms in the primitive cell, 29.21 Å³ per atom, 3.94 g/cm³", "The crystal began in space group P-3m1 with 3 atoms in the primitive cell, and lost some of that symmetry.", "Neighbours: Ti has 6 Br (4 at 2.65 and 2 at 2.71 Å) [TiBr₆ octahedron, angles 84 to 96°]. Br has 3 Ti (2 at 2.65 and 1 at 2.71 Å). The shortest Ti–Ti distance is 3.56 Å.", "The strongest bonds, judged by their lengths, form layers, and the shortest contact between those is Br–Br at 4.69 Å.", "DFT ends in this structure both from the starting structure and from a learned potential's guess.", "Formation energy: −1.088 eV per atom, from hcp Ti (space group P6_3/mmc) and solid Br₂ (space group Cmce).", "Magnetism: undecided, since the states that were compared may fill their orbitals differently. The results here are for the one that ends lowest, which is antiferromagnetic, with no net moment. Spins are parallel out to 3.56 Å, and opposed in all of the Ti–Ti pairs at 3.68 Å and in all at 3.80 Å. The spins form (010) layers 1.6 to 2.1 Å apart, two up and two down. The moments within atomic spheres, whose radii are about 0.4 of each atom's shortest bond and so grow with it, are Ti ±1.35 μB.", "This is the lowest state found from 17 collinear starts. On the structure relaxed from parallel spins, rougher runs with fewer k-points give the states these energies in meV per Ti, by the share of Ti–Ti pairs that are opposed: this order (2/3 at 3.73 Å, 1/3 at 6.47 Å, none at 7.42 Å and 2/3 at 7.47 Å), −43; 2/3 at 3.73 Å, 1/3 at 6.47 Å, half at 7.42 Å and 2/3 at 7.47 Å, −43; 2/3 at 3.73 Å, 1/3 at 6.47 Å, all at 7.42 Å and 2/3 at 7.47 Å, −42; 2/3 at 3.73 Å, 2/3 at 6.47 Å, none at 7.42 Å and none at 7.47 Å, −28; parallel, 0. With each relaxed and with the full k-points, this state lies 67 meV per Ti below parallel spins. The list leaves out further states, from −28 up.", "This order drops a symmetry axis through the Ti ions, whose partly filled d level can then take a filling of its orbitals that parallel spins may have missed. So its difference from parallel spins may not be a coupling of the spins and isn't counted as one, and the order is in doubt.", "Band gap (PBE): 0.06 eV, indirect. The least direct gap is 0.09 eV. That is in the zone of the magnetic cell, which is twice as large as the crystal's primitive cell and folds its bands."], "on_the_method": {"caveats": ["This order drops a symmetry axis through the Ti ions, whose partly filled d level can then take a filling of its orbitals that parallel spins may have missed. So its difference from parallel spins may not be a coupling of the spins and isn't counted as one, and the order is in doubt."]}}, "run_times": {"this_calculation": ["PBE single point, 22 runs: from 2 s (3 atoms, 243 k-points, light settings) to 16 s (12 atoms, 64 k-points, spin-polarised, light settings) on 4 vCPUs, summing to 1.8 min.", "PBE single point (12 atoms, 64 k-points, spin-polarised, light settings): 5 s on 16 vCPUs (AMD EPYC).", "PBE relaxation, 4 runs (3 atoms, spin-polarised): from 4 s (196 k-points, 2 steps) to 14 s (576 k-points, 12 steps) on 4 vCPUs, summing to 31 s.", "PBE relaxation, 5 runs (spin-polarised): from 13 s (6 atoms, 216 k-points, 11 steps) to 66 s (6 atoms, 1,800 k-points, 9 steps) on 16 vCPUs, summing to 3.3 min.", "PBE single point with band energies, 2 runs (12 atoms, 900 k-points, spin-polarised): 39 s (bands at 40 k-points) and 51 s (bands at 212 k-points) on 16 vCPUs (Intel Xeon).", "Together these used 88 vCPU-minutes."]}}